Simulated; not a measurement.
{"fragment": "CH3C(C)C(C)CH3", "formula": "C6H6", "covered_by": "Si*, 14 in the cell, or 14.4 a nm²", "face": "CsCl-type RuSi(110)", "about": "Part of a network of reactions for the thermal atomic layer deposition of RuSi on itself. The slab was cut from the crystal at rev-vdW-DF2's lattice (a = 2.931 Å), and is 6.3 Å thick, with its lowest 50% of atoms held and Ru and Si outermost. In rev-vdW-DF2 it had the lowest surface energy of 8 endings of 5 low-index faces that aren't polar, each in its smallest cell, at chemical potentials midway between those of the film's equilibria with its two neighbouring solids. In rev-vdW-DF2's tests of this slab with Cl, CO and an adatom, a finer k-mesh than the energies' moved an energy of adsorption by up to 0.03 eV (1.5%), a wider cell (where the site was the same) by 0.02 eV (1.1%), and more held layers by 0.04 eV (2.2%), where the percentages are of those energies' mean size. The film is taken to be this form of the crystal, though it may grow in another, or be amorphous.", "method": "Plane-wave PAW DFT in our DFT code. rev-vdW-DF2 made the structures and vibrations, from starts that learned potentials proposed, and r²SCAN+rVV10, optB88-vdW and RPBE are single points on those structures. optB88-vdW is close kin to rev-vdW-DF2, so their agreement shows little. RPBE has no dispersion, so it binds large fragments too weakly, to the slab and to each other. A star marks what is adsorbed. Energies are electronic, with no zero-point energy unless they say so. PET-MAD ran with D3 dispersion. The slab is Ru32Si32, with its lowest 32 atoms held, in a cell of 0.97 nm² by 25 Å, with a dipole correction. Its k-mesh is 2×2 shifted for structures and 3×3 for energies, which are extrapolated from a Gaussian smearing of 0.2 eV. Each energy had a search for lower electronic states. rev-vdW-DF2's also tested for a magnet, and the other methods have spin only where it found one. In a bond or a structure the slab's atoms are marked (s) and the layer's (l), and z is from the slab's highest atom under the layer alone. Atoms count as bonded within 1.22 times the sum of their covalent radii plus 0.1 Å, and hollows of different stacking aren't told apart. Wavenumbers are with the slab held still, so by the reduced mass the stretch of a bond to one of its atoms is too low, by up to about half where that atom is much the lighter. The layer is held still too, so the stretch of a heavy atom's bond to one of its light atoms can be several times too low. The layer serves as the surface. Its atoms stay near their places in the lowest arrangement found in which all touch the slab, and none of the slab's moves by over about 1.8 Å. Each energy is taken against that layer alone. Whatever the equation names is added to the whole layer. Whether such a layer would form, or last at a process's temperature, isn't tested here.", "the_layer_alone_in_rev-vdW-DF2": {"copies_by_their_bonds": {"Si to 1 Ru and 1 Si": 10, "Si to 2 Ru and 1 Si": 4}, "contacts_of_bonding_length_between_copies": {"Si–Si": 22}}, "known_errors": ["Against 9 binding energies of H, O and small molecules on Ru, Rh and Ir, derived from measurements, the mean absolute error was 0.33 eV (29% of the mean size) in rev-vdW-DF2, 0.49 (43%) in r²SCAN+rVV10, 0.33 (29%) in optB88-vdW and 0.29 (25%) in RPBE. In rev-vdW-DF2, all of them were too strong. RPBE's error is mostly that of NH₃ and two alkanes, which it binds too weakly or not at all. In rev-vdW-DF2, 7 differences between them of over 0.2 eV (0.61 on average) were 25% off, and 100% had the right sign. So rev-vdW-DF2 missed our pass mark (0.2 eV and 25%, with differences under 50% off and 85% right in sign). Trends between faces are barely tested. No measured case had a halogen, a precursor or a large ligand, or was on Mo or a compound.", "That check is of clean faces. Among spectators only two values were checked, water's binding among O on Ru and CO's barrier to burning among O on Rh (with 0.44 of a layer, against the measured 0.5), and the mean absolute error was 0.18 eV (20% of the mean size) in rev-vdW-DF2, 0.33 (37%) in r²SCAN+rVV10, 0.18 (21%) in optB88-vdW and 0.27 (30%) in RPBE. These are too few for a pass.", "A lower arrangement may exist. A fragment that is no step's reactant has seldom had such a start.", "Of 161 random states and tops on covered faces, a search twice as long from another seed found one lower by over 0.1 eV for 29 (18%), by 1.12 eV at most, and only a higher one for 25. It found one for 1 of the 2 that had none.", "In 14 random cases with no spin in the narrower cells, VASP's r²SCAN+rVV10 gave the saddles' heights over their two ends within 0.008 eV of this program's on average (1.0% of their mean size), and 0.04 eV at worst."], "search": "The learned potential PET-MAD relaxed 112 starts, and then 96 changes to the lowest. Another learned potential relaxed the lowest again, with more starts. DFT relaxed 4 of the proposed structures.", "reaction": "6 CH4(g) → CH3C(C)C(C)CH3* + 9 H2(g)", "its_energy_eV": {"covered": {"rev-vdW-DF2": 5.9, "r²SCAN+rVV10": 6.57, "optB88-vdW": 5.59, "RPBE": 7.71, "range": "2.12 eV, 33% of their mean size (0.98 eV without RPBE)", "signs": "agree"}, "clean": {"rev-vdW-DF2": 6.13, "r²SCAN+rVV10": 6.86, "optB88-vdW": 6.21, "RPBE": 8.3}}, "rise_from_the_clean_face_eV": {"rev-vdW-DF2": -0.24, "r²SCAN+rVV10": -0.29, "optB88-vdW": -0.61, "RPBE": -0.6, "range": "0.37 eV, 85% of their mean size (0.37 eV without RPBE)", "signs": "agree"}, "in_rev-vdW-DF2": {"bonded": "C to 3 Si (×2)", "bonded_on_the_clean_face": "C to 2 Ru and 1 Si (×2); C to 1 Ru (×2)", "bonds_to_the_slab_Å": {"C1–Si(l)": [1.9, 1.93, 1.93], "C8–Si(l)": [1.89, 1.91, 1.93]}, "own_bonds_Å": {"C1–C2": 1.51, "C2–C3": 1.5, "C2–C7": 1.39, "C7–C8": 1.52, "C7–C9": 1.5}, "bader_charge_e": -3.74, "bader_charges_e": {"C1": -1.87, "C2": -0.03, "C3": 0.04, "C7": -0.03, "C8": -1.92, "C9": 0.03}, "work_function_eV": {"the_layer_alone": 4.31, "with_it": 3.79}, "wavenumbers_cm-1": "71 115 139 142 158 264 321 342 353 482 565 575 641 713 738 776 915 959 1000 1017 1080 1114 1214 1349 1363 1418 1423 1426 1427 1504 2915 2919 2956 2957 3028 3041", "structure_Å": "C1 0.00 0.00 3.09; C2 -0.32 -0.60 4.45; C3 0.30 0.06 5.64; H4 1.40 0.12 5.50; H5 -0.06 1.10 5.74; H6 0.11 -0.47 6.58; C7 -1.10 -1.75 4.47; C8 -1.53 -2.32 3.13; C9 -1.48 -2.52 5.70; H10 -1.05 -3.54 5.65; H11 -2.57 -2.65 5.74; H12 -1.15 -2.05 6.63; Si(l) 1.32 -1.15 2.29; Si(l) 0.40 1.69 2.24; Si(l) -1.49 -0.70 2.15; Si(l) -2.92 -3.46 2.49; Si(l) 0.07 -3.04 2.32"}, "doubts": ["Some of these results are doubtful; see the notes after them."], "notes_on_the_results": {"doubts": ["CH3C(C)C(C)CH3* moves an atom of the slab or the layer by 1.36 Å, so it doesn't simply lie on the face as that was cut."]}, "run_times": ["a search for a fragment's layers with the learned potential PET-MAD (84 atoms): 1,604 s on 16 vCPUs (AMD EPYC).", "anneals by molecular dynamics, and relaxations with a learned potential, and not DFT (78 atoms): 102 s on one shared H100.", "relaxations with a learned potential, and not DFT, 2 runs (78 to 90 atoms): 2 to 32 s each on one shared H100.", "rev-vdW-DF2 relaxation of a slab in our DFT code, 9 runs (78 to 90 atoms): 53 to 353 s each on 16 vCPUs (AMD EPYC, Intel Xeon).", "rev-vdW-DF2 single point on a slab in our DFT code, with a search for lower electronic states, 4 runs (78 to 90 atoms): 32 to 298 s each on 16 vCPUs (AMD EPYC, Intel Xeon).", "a search for a fragment's poses with the learned potential PET-MAD (90 atoms): 1,312 s on 16 vCPUs (Intel Xeon).", "r²SCAN+rVV10 single point on a slab in our DFT code, with a search for lower electronic states, 2 runs (78 to 90 atoms): 114 to 380 s each on 16 vCPUs (AMD EPYC, Intel Xeon).", "optB88-vdW single point on a slab in our DFT code, with a search for lower electronic states, 2 runs (78 to 90 atoms): 37 to 44 s each on 16 vCPUs (AMD EPYC).", "RPBE single point on a slab in our DFT code, with a search for lower electronic states, 2 runs (78 to 90 atoms): 26 to 71 s each on 16 vCPUs (AMD EPYC, Intel Xeon).", "rev-vdW-DF2 force constants of an adsorbate by finite differences in our DFT code, 2 runs (90 atoms): 440 to 458 s each on 16 vCPUs (AMD EPYC)."]}